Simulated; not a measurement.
{"formula": "Mg2V2O7", "space_group": "P2_1/c", "property": "surface energy and band edges", "of": {"face": "(1 0 -1)", "termination": "O, with O at 0.31 Å, O at 0.57 Å and MgV at 1.12 Å beneath it as cut"}, "method": {"name": "r²SCAN on a slab, with HSE06 for the band edges that are marked so", "program": "dft", "known_error": "In our tests on ten faces, ionisation energies were on average 0.4 eV off in HSE06 and 0.8 in r²SCAN, and up to 1.1 and 1.7 too low (MgO), and seven faces' affinities 0.3 and 0.4 eV off on average, and up to 0.9 and 1.2; the surface energy is untested."}, "notes": ["The band edges are the crystal's own, and leave out the face's states in the gap.", "The cut isn't flat, but goes round some atoms.", "The cut breaks 13.7 Mg–O (2.06 to 2.16 Å) bonds per nm², for the two new faces together.", "The slab is bare and stoichiometric. A learned potential (PET-OMat) chose its cut and starting positions, from which r²SCAN relaxed it, with its middle held. A reconstruction may have been missed.", "The remaining notes are on the crystal's structure and ground state.", "In our tests on thirteen oxides of pentavalent V, the gap in r²SCAN was from 13% narrower than the measured one to 30% wider, and more often wider."], "structure": {"cell": {"a": 6.602, "b": 8.388, "c": 9.457, "beta": 100.71}, "sites": [["Mg", "4e", 0.1469, 0.1215, 0.4637], ["Mg", "4e", 0.3077, 0.1105, 0.1811], ["V", "4e", 0.1931, 0.02, 0.8143], ["V", "4e", 0.3595, 0.7419, 0.0308], ["O", "4e", 0.0288, 0.0781, 0.2472], ["O", "4e", 0.149, 0.6216, 0.9956], ["O", "4e", 0.1718, 0.1309, 0.9598], ["O", "4e", 0.2519, 0.1406, 0.6845], ["O", "4e", 0.3226, 0.6278, 0.652], ["O", "4e", 0.3917, 0.6297, 0.3767], ["O", "4e", 0.4295, 0.1307, 0.399]], "relaxed_in": "r²SCAN", "starting_structure": "a measured one from the Crystallography Open Database", "slab": {"atoms": 132, "thickness_A": 17.6, "surface_cell": {"a": 8.39, "b": 10.48, "gamma": 90.0}}}, "values": {"surface_energy_J_per_m2": 0.7, "ionisation_energy_eV": 8.25, "electron_affinity_eV": 4.69, "ionisation_energy_hse06_eV": 9.02, "electron_affinity_hse06_eV": 4.24, "gap_at_face_eV": 3.29, "filled_surface_states_above_valence_top_eV": 0.27, "tensile_surface_stress_averaged_over_directions_N_per_m": 0.7, "outer_atoms_move_out_from_slab_middle_A": {"O": 0.22}}, "ground_state": {"method": "r²SCAN", "program": "dft", "energy_above_hull_meV_per_atom": 0, "magnetic_order": "none"}, "run_times": {"this_property": ["The learned potential PET-OMat, first guess at the structure, which DFT may not use (44 atoms): 10 s on 4 vCPUs (Intel Xeon).", "The learned potential PET-OMat, screening and relaxations of candidate slabs, 4 runs: from 2.4 min (at most 128 atoms, 1 face) to 12 min (at most 200 atoms, 8 faces) on 16 vCPUs, summing to 25 min.", "r²SCAN relaxation in a fixed cell, 6 runs (cell with vacuum): from 37 s (88 atoms, 4 k-points, 5 steps) to 89 s (132 atoms, 6 k-points, 5 steps) on 16 vCPUs, summing to 5.1 min.", "r²SCAN single point, 12 runs: from 10 s (44 atoms, 36 k-points) to 91 s (132 atoms, 12 k-points, cell with vacuum) on 16 vCPUs (AMD EPYC), summing to 7.0 min.", "r²SCAN single point with band energies, 3 runs (132 atoms, cell with vacuum): from 75 s (6 k-points, bands at 17 k-points) to 2.8 min (12 k-points, bands at 17 k-points) on 16 vCPUs (AMD EPYC), summing to 6.5 min.", "r²SCAN single point with band energies, 2 runs (44 atoms, bands at 1 k-point): 18 s (12 k-points) and 22 s (16 k-points) on 4 vCPUs (AMD EPYC).", "HSE06 single point with band energies (44 atoms, 12 k-points, bands at 3 k-points): 45 s on 16 vCPUs (AMD EPYC).", "HSE06 single point, 3 runs (88 atoms, 4 k-points, cell with vacuum): 77 s to 3.0 min each on 16 vCPUs (AMD EPYC), summing to 6.1 min.", "Together these used 14 vCPU-hours.", "These runs were for 3 cuts of its faces together."]}}